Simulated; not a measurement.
{"formula": "CsDyS2", "space_group": "R-3m", "property": "lattice thermal conductivity", "of": {"temperature_K": 300}, "method": {"name": "the phonons' Boltzmann equation with three-phonon, four-phonon and isotope scattering, and wave-like tunnelling between branches, on forces from r²SCAN+rVV10", "program": "Our DFT code, phono3py 4.13 and FourPhonon 1.3, with our own scripts for the force constants", "known_error": "In our test of r²SCAN near 300 K on 44 crystals that are bonded in three dimensions, it lay typically 13% above single crystals' measured values and 50% above polycrystals', and one in ten was off by a factor of 2."}, "notes": ["The crystal is taken as perfectly ordered, and any mixing of its elements on one kind of site, as in a solid solution, would usually lower the conductivity, and greatly if their masses differ widely.", "The conductivity is a mean over directions, for the perfect lattice as it is at 0 K, whether or not that survives to this temperature.", "The force constants were fitted to the forces in 108 randomly displaced supercells, with Born charges found by perturbation theory in our DFT code with r²SCAN.", "The strongest bonds set the cubic forces' share, which says little of a loosely held atom.", "The carriers' medians are weighted by the heat that each mode carries, and that of the free path needn't be the product of the other two. These medians follow whichever modes still carry the heat, so more scattering can raise them.", "Branches are counted from the lowest at each wavevector.", "The phonons' mesh has 3,969 wavevectors, and a listed mode's share of the heat is that of all its equivalent wavevectors together. The modes nearest Γ also stand for the longer waves that the mesh misses, so their shares, and those of the lowest frequencies, depend on the mesh.", "Tunnelling between branches is in the conductivity, and is left out of the shares of the heat and of the medians.", "The grains' walls are taken to scatter every phonon. The values by axis within one grain include tunnelling.", "The 4f levels of Dy, which scatter phonons and hold heat in a real crystal, are left out.", "Wavevectors q are in the reciprocal axes of the conventional cell.", "Our tests of these vibrations against measurement had no crystal with a partly filled 4f shell in the core.", "The remaining notes are on the crystal's structure and ground state.", "Dy is calculated as trivalent, with its 4f electrons held in the core, so their moment and levels are left out. Its PAW file is pslibrary's, regenerated with an added f projector that was set by agreement with VASP.", "The gap in r²SCAN+rVV10 is usually too narrow, but the 4f levels that are left out, above all Pr's and Tb's, can really lie inside a wide gap, and make the real one narrower still."], "caution": "Some of these results are doubtful; see the notes after them.", "values": {"conductivity_W_per_m_K": 4.0, "conductivity_by_axis_W_per_m_K": {"a": 4.6, "b": 4.6, "c": 3.0}, "isotopically_pure_conductivity_W_per_m_K": 4.1, "conductivity_in_100_nm_grains_W_per_m_K": 2.8, "conductivity_by_axis_within_one_100_nm_grain_W_per_m_K": {"a": 3.4, "b": 3.4, "c": 1.8}, "frequency_below_which_heat_is_carried_in_100_nm_grains_cm-1": {"50%": 59, "90%": 115}, "percent_of_heat_by_the_lowest_three_branches_in_100_nm_grains": 56, "lattice_thermal_diffusivity_mm2_per_s": 2.9, "isochoric_heat_capacity_MJ_per_m3_K": 1.37, "heat_carriers": {"median_free_path_nm": 28, "median_speed_km_per_s": 1.9, "median_lifetime_ps": 13, "percent_of_heat_capacity_that_carries_half_the_heat": 2.8}, "frequency_below_which_heat_is_carried_cm-1": {"50%": 49, "90%": 108}, "percent_of_heat_by_frequency_cm-1": {"0 to 20": 14, "20 to 40": 24, "40 to 60": 24, "60 to 80": 13, "80 to 100": 11, "100 to 120": 7, "120 to 140": 1, "140 to 160": 0, "160 to 180": 0, "180 to 200": 1, "over 200": 4}, "percent_of_heat_by_branch": {"1": 25, "2": 21, "3": 19, "4": 5, "5": 18, "6": 6, "7 to 12": 5}, "modes_that_carry_the_most_heat": [{"branch": 3, "at": "q = (1/21, 0, 0)", "equivalent_wavevectors": 6, "frequency_cm-1": 19, "speed_km_per_s": 4.2, "lifetime_ps": 74, "percent_of_heat": 3.3}, {"branch": 1, "at": "q = (0, 1/21, 1/3)", "equivalent_wavevectors": 6, "frequency_cm-1": 16, "speed_km_per_s": 2.6, "lifetime_ps": 150, "percent_of_heat": 2.3}, {"branch": 2, "at": "q = (1/21, 0, 1/3)", "equivalent_wavevectors": 6, "frequency_cm-1": 16, "speed_km_per_s": 2.5, "lifetime_ps": 150, "percent_of_heat": 2.2}, {"branch": 3, "at": "q = (0, 0, 1/3)", "equivalent_wavevectors": 2, "frequency_cm-1": 20, "speed_km_per_s": 4.2, "lifetime_ps": 110, "percent_of_heat": 2.0}, {"branch": 2, "at": "q = (1/21, 0, 0)", "equivalent_wavevectors": 6, "frequency_cm-1": 11, "speed_km_per_s": 2.5, "lifetime_ps": 87, "percent_of_heat": 1.4}, {"branch": 1, "at": "q = (1/21, 0, 1/3)", "equivalent_wavevectors": 6, "frequency_cm-1": 13, "speed_km_per_s": 1.9, "lifetime_ps": 160, "percent_of_heat": 1.3}, {"branch": 3, "at": "q = (0, 1/21, 1/3)", "equivalent_wavevectors": 6, "frequency_cm-1": 25, "speed_km_per_s": 3.8, "lifetime_ps": 37, "percent_of_heat": 1.2}, {"branch": 1, "at": "q = (1/21, 1/21, 1/3)", "equivalent_wavevectors": 12, "frequency_cm-1": 21, "speed_km_per_s": 2.5, "lifetime_ps": 46, "percent_of_heat": 1.1}], "heat_capacity_weighted_anharmonic_linewidth_percent_of_frequency": 1.7, "cubic_forces_at_classical_thermal_displacements_percent_of_harmonic": 20, "four_phonon_percent_of_heat_carrying_phonons_scattering": 13, "tunnelling_percent_of_conductivity": 2}, "structure": {"cell": {"a": 4.052, "c": 24.061}, "sites": [["Cs", "3a", 0, 0, 0], ["Dy", "3b", 0, 0, 0.5], ["S", "6c", 0, 0, 0.2276]], "relaxed_in": "r²SCAN+rVV10", "starting_structure": "a calculated one from the Materials Project"}, "ground_state": {"method": "r²SCAN+rVV10", "program": "our DFT code", "energy_above_hull_meV_per_atom": 0, "magnetic_order_without_4f_moments": "none"}, "notes_on_the_results": {"notes": ["The conductivity would be 22% higher without four-phonon scattering, and 6% lower in the relaxation-time approximation.", "Our own correction for the longest sound waves, which phono3py's mesh samples poorly, gives 7% of the conductivity.", "By the fitted force constants, the lowest optical mode at Γ is 59 cm⁻¹, moving the atoms mostly perpendicular to c, with 62% of its kinetic energy on Cs and 33% on Dy; and the lowest mode of the waves that double the cell, at q = (0, 0, 3/2), is 38 cm⁻¹, moving the atoms mostly perpendicular to c, with 79% of its kinetic energy on Dy and 21% on S. Under 40 cm⁻¹ the fit can be off by tens of cm⁻¹, and can hide a weak instability. A mode can be low because its atoms are heavy, so these shares needn't show which atom is held most loosely.", "A separate calculation of its harmonic spectrum, by frozen waves, found no imaginary mode at its own wavevectors."]}, "run_times": {"this_property": ["Drawing of randomly displaced supercells: 1 s on 4 vCPUs (AMD EPYC).", "Our DFT code, r²SCAN+rVV10 single point, 46 runs: from 6 s (24 atoms, 12 k-points) to 21 s (32 atoms, 24 k-points) on 16 vCPUs, summing to 8.4 min.", "Our DFT code, r²SCAN+rVV10 single point, 66 runs: from 9 s (16 atoms, 2×2×2 k-mesh) to 29 s (28 atoms, 2×2×2 k-mesh) on 4 vCPUs (AMD EPYC), summing to 18 min.", "Our DFT code, r²SCAN DFPT permittivity and Born charges with their ground state (4 atoms, 196 k-points, 256-point k-mesh for the field's response in a reduced basis, 672-point k-mesh for the sum of the electric susceptibility): 2.0 min on 4 vCPUs (AMD EPYC).", "phono3py and FourPhonon, phonon Boltzmann transport with three-phonon scattering and randomly sampled four-phonon processes, after a fit of force constants to given forces (4 atoms, 3,969 three-phonon q-points): 6.1 min on 16 vCPUs (AMD EPYC).", "Together these used 5.2 vCPU-hours."]}}